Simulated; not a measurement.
{"formula": "WNi4Ir", "space_group": "F-43m", "property": "magnetocrystalline anisotropy and orbital moments", "method": {"name": "r²SCAN with spin–orbit coupling, by second variation with a local stand-in for r²SCAN's exchange–correlation kernel in the spins' response", "program": "dft", "known_error": "We haven't tested its orbital moments against measurements."}, "notes": ["Orbital moments are means over a site's atoms, within atomic spheres, in second variation, and positive where parallel to the atom's spin.", "The finest k-mesh has 512 points, with 51 empty bands and a smearing of 0.1 eV."], "caution": "The crystal's structure or ground state is in some doubt; see the notes after the results.", "values": {"anisotropy_constant_MJ_per_m3": null, "spin_magnetisation_T": 0.31, "orbital_moments_μB": {"spins along a": {"W": 0.013, "Ni": 0.015, "Ir": 0.05}}}, "structure": {"cell": {"a": 6.542}, "sites": [["W", "4a", 0, 0, 0], ["Ni", "16e", 0.6247, 0.6247, 0.6247], ["Ir", "4c", 0.25, 0.25, 0.25]], "relaxed_in": "r²SCAN", "starting_structure": "a calculated one from the Alexandria database"}, "ground_state": {"method": "r²SCAN", "program": "dft", "energy_above_hull_meV_per_atom": 62, "magnetic_order": "ferromagnetic"}, "notes_on_the_results": {"notes": ["Spin–orbit coupling is added to the collinear state by second variation. In r²SCAN the spin moments within atomic spheres are Ni 0.45, Ir 0.20 μB.", "The crystal and its order are cubic, so to second order in the coupling no direction is favoured. The fourth-order constant that is left isn't calculated. In a metal it is usually some hundredths of a MJ/m³, but can be much more where an atom has a large orbital moment.", "The remaining notes are on the crystal's structure and ground state.", "DFT often gives a metal weak moments that the real one lacks, so this one's may not be real."]}, "run_times": {"this_property": ["r²SCAN single point with force-theorem magnetic anisotropy (6 atoms, 8×8×8 k-mesh, spin-polarised): 42 s on 4 vCPUs (AMD EPYC)."]}}